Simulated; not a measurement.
{"formula": "K2CuFeCl6", "space_group": "Fm-3m", "property": "refractive index and optical absorption", "method": {"name": "r²SCAN+U by independent particles, moved to HSE06's gap, without excitons, local fields, phonons or spin–orbit coupling", "program": "dft", "known_error": "We have no test on magnets, and in our tests on 54 other crystals with direct gaps over 1.2 eV, it missed the refractive index measured below the gap by 3% on average."}, "notes": ["The onsets share the error of HSE06's gap. In our tests on 44 magnetic insulators of 3d metals, HSE06 missed the measured gap, mostly an edge of absorption, by 0.7 eV on average, and was usually too wide.", "The remaining notes are on the crystal's structure and ground state.", "r²SCAN binds monovalent Cu in halides too weakly against divalent Cu and the metal, by 0.3 to 0.5 eV for each Cu atom in our tests against measurement. So it makes the real CuCl, CuBr and CuI unstable, and halides with less Cu too stable.", "In our tests on five chlorides and bromides, the gap in r²SCAN with a U was up to 1.5 eV too narrow.", "r²SCAN+U can choose the wrong magnetic order, or give one to a crystal that really has none."], "caution": "Some of these results are doubtful; see the notes after them.", "values": {"refractive_index_at_long_wavelengths": 2.4, "electronic_permittivity": 5.76, "refractive_index_at_589_nm": 4.34, "abbe_number": null, "onset_of_direct_absorption_at_1_per_μm_eV": 1.93, "onset_above_band_gap_eV": 0.33, "onset_of_direct_absorption_at_10_per_μm_eV": 1.97, "direct_absorption_at_589_nm_per_μm": 67, "efficiency_of_an_ideal_solar_cell_0.5_μm_thick_by_direct_absorption_percent": 19.7}, "structure": {"cell": {"a": 9.775}, "sites": [["K", "8c", 0.25, 0.25, 0.25], ["Cu", "4a", 0, 0, 0], ["Fe", "4b", 0.5, 0.5, 0.5], ["Cl", "24e", 0.2525, 0, 0]], "relaxed_in": "r²SCAN+U (U = 2.5 eV on Fe)", "starting_structure": "a calculated one from the Open Quantum Materials Database"}, "ground_state": {"method": "r²SCAN+U", "program": "dft", "energy_above_hull_meV_per_atom": 45, "magnetic_order": "antiferromagnetic"}, "notes_on_the_results": {"notes": ["Every transition is moved up by 1.08 eV, which makes the least direct gap 1.68 eV, as in HSE06. The band gap in HSE06 is 1.61 eV, and without phonons nothing is absorbed between the two.", "The transition across r²SCAN+U's least direct gap is forbidden or nearly so: its Kane energy 2|p|²/m is under 0.01 eV. The first transition at that point whose mean Kane energy is 1 eV or more lies 0.40 eV higher.", "The polarisations' onsets lie close together: their spread, from where one reaches 1 per μm to where all do, is 0.05 eV.", "Up to 9 eV, the mean ε₂, smoothed by 0.1 eV, has 5 peaks, of which the lowest in energy and the most prominent are 18 at 2.1 eV, 0.81 at 3.6 eV, 2.2 at 4.8 eV and 1.5 at 6.3 eV.", "Light of 589 nm lies above the direct gap, so the index there is the real part of a complex one, which we haven't tested and which can change fast with the wavelength. The mean index doesn't rise from 656 nm to 486, where it is 3.93 and 0.93, so it has no Abbe number.", "Sunlight (AM1.5G) offers 25.3 mA/cm² above the band gap of 1.61 eV, of which a film 500 nm thick on a mirror, with no reflection at its front, absorbs 16.6 by direct transitions. With only the radiative loss of a perfect absorber with that gap, a film's efficiency would be 19.7%. That is as uncertain as the absorption near the edge.", "The shift exceeds the gap that it corrects, so the strength of the absorption near the edge is uncertain. Where that absorption is strong, the index is uncertain too, even at long wavelengths. In a magnet one shift for all transitions is crude, and those within an ion's own shell, which colour many such crystals, are missing. Its magnetic order, with its orbitals, has less symmetry than the given structure, and so adds to any difference between polarisations. Domains, or warmth, would average that part out.", "The order of its spins splits polarisations that the given structure makes alike, so the spread of the onsets is unsure, and the birefringence may owe something to that order.", "The remaining notes are on the crystal's structure and ground state.", "Another structure of this formula, one from our own calculations in space group P4/mnc, lies 27 meV per atom below the crystal.", "In its magnetic order, a distortion strains the crystal by up to 1.5% and shifts atoms by up to 0.05 Å, which is averaged out in the structure that is given."]}, "run_times": {"this_property": ["HSE06 single point with band energies (20 atoms, 3×3×3 k-mesh, bands at 5 k-points, spin-polarised): 52 s on 16 vCPUs (Intel Xeon).", "r²SCAN+U single point with independent-particle optics (20 atoms, 96 k-points, 48-point k-mesh for the optics, 192 bands, k·p interpolation between the k-points, spin-polarised): 89 s on 16 vCPUs (Intel Xeon).", "r²SCAN+U single point with independent-particle optics (20 atoms, 96 k-points, 1 k-point for the optics, 40 empty bands, spin-polarised): 33 s on 16 vCPUs (Intel Xeon).", "Together these used 46 vCPU-minutes."]}}